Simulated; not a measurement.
{"fragment": "Ru(Me-amd)2(CO)2", "formula": "RuC10H18N4O2", "covered_by": "H*, 16 in the cell, or 10.1 a nm²", "abbreviations": {"Me-amd": "N,N'-dimethylacetamidinate, C4H9N2"}, "face": "Ru(0001)", "about": "Part of a network of reactions for the thermal atomic layer deposition of Ru on itself. The slab was cut from the crystal at rev-vdW-DF2's lattice (a = 2.711, c = 4.276 Å), and is 6.4 Å thick, with its lowest 50% of atoms held. In rev-vdW-DF2's tests of this slab with Cl, CO and an adatom, a finer k-mesh than the energies' moved an energy of adsorption by up to 0.01 eV (0.5%), a wider cell (where the site was the same) by 0.01 eV (0.6%), and more held layers by 0.07 eV (3.3%), where the percentages are of those energies' mean size.", "method": "Plane-wave PAW DFT in our DFT code. rev-vdW-DF2 made the structures and vibrations, from starts that learned potentials proposed, and r²SCAN+rVV10, optB88-vdW and RPBE are single points on those structures. optB88-vdW is close kin to rev-vdW-DF2, so their agreement shows little. RPBE has no dispersion, so it binds large fragments too weakly, to the slab and to each other. A star marks what is adsorbed. Energies are electronic, with no zero-point energy unless they say so. PET-MAD ran with D3 dispersion. The slab is Ru100, with its lowest 50 atoms held, in a cell of 1.59 nm² by 27.5 Å, with a dipole correction. Its k-mesh is 2×2 shifted for structures and 3×3 shifted for energies, which are extrapolated from a Gaussian smearing of 0.2 eV. Each energy had a search for lower electronic states. rev-vdW-DF2's also tested for a magnet, and the other methods have spin only where it found one. In a bond or a structure the slab's atoms are marked (s) and the layer's (l), and z is from the slab's highest atom under the layer alone. Atoms count as bonded within 1.22 times the sum of their covalent radii plus 0.1 Å, and hollows of different stacking aren't told apart. Wavenumbers are with the slab held still, so by the reduced mass the stretch of a bond to one of its atoms is too low, by up to about half where that atom is much the lighter. The layer is held still too, so the stretch of a heavy atom's bond to one of its light atoms can be several times too low. The layer's copies are spectators, and whatever the equation names is added to them. Every structure has that same count, which stay whole on the slab but are arranged anew, and its energy is taken against the layer alone, as its own search arranged it, which needn't be the lowest way. What is added can squeeze the spectators into the rest of a small cell, which can cost more than on a wide face at this coverage. Only a metal atom that is added, bare or in a complex, may bond to spectators, and not if one of its ligands is their like. Any other bond to one counts as another species, and so as another step. Whether such a layer would form, or last at a process's temperature, isn't tested here.", "the_layer_alone_in_rev-vdW-DF2": {"copies_by_their_bonds": {"H to 3 Ru": 16}}, "known_errors": ["Against 9 binding energies of H, O and small molecules on Ru, Rh and Ir, derived from measurements, the mean absolute error was 0.33 eV (29% of the mean size) in rev-vdW-DF2, 0.49 (43%) in r²SCAN+rVV10, 0.33 (29%) in optB88-vdW and 0.29 (25%) in RPBE. In rev-vdW-DF2, all of them were too strong. RPBE's error is mostly that of NH₃ and two alkanes, which it binds too weakly or not at all. In rev-vdW-DF2, 7 differences between them of over 0.2 eV (0.61 on average) were 25% off, and 100% had the right sign. So rev-vdW-DF2 missed our pass mark (0.2 eV and 25%, with differences under 50% off and 85% right in sign). Trends between faces are barely tested. No measured case had a halogen, a precursor or a large ligand, or was on Mo or a compound.", "In all 26 whole reactions that were checked against tabulated enthalpies (of metal halides, carbonyls and RuO₄), all four methods put the way from the gaseous precursor to the film too far uphill, by a mean 1.6 to 1.9 eV a molecule (47% to 57% of the mean size). Their spread doesn't show this error, and how it's shared among the steps is unknown.", "That check is of clean faces. Among spectators only two values were checked, water's binding among O on Ru and CO's barrier to burning among O on Rh (with 0.44 of a layer, against the measured 0.5), and the mean absolute error was 0.18 eV (20% of the mean size) in rev-vdW-DF2, 0.33 (37%) in r²SCAN+rVV10, 0.18 (21%) in optB88-vdW and 0.27 (30%) in RPBE. These are too few for a pass.", "A lower arrangement may exist. A fragment that is no step's reactant has seldom had such a start.", "Of 161 random states and tops on covered faces, a search twice as long from another seed found one lower by over 0.1 eV for 29 (18%), by 1.12 eV at most, and only a higher one for 25. It found one for 1 of the 2 that had none.", "In 14 random cases with no spin in the narrower cells, VASP's r²SCAN+rVV10 gave the saddles' heights over their two ends within 0.008 eV of this program's on average (1.0% of their mean size), and 0.04 eV at worst."], "search": "The learned potential PET-MAD relaxed 56 starts, and then 56 changes to the lowest. The starts brought the free molecule down onto the layer or into a hole in it, or took its poses from the clean face, so a lower form may lie behind a barrier. One more had DFT's state on the clean face, held while the spectators settled. Another learned potential relaxed the lowest again. DFT relaxed 7 of the proposed structures.", "reaction": "Ru(Me-amd)2(CO)2(g) → Ru(Me-amd)2(CO)2*", "its_energy_eV": {"covered": {"rev-vdW-DF2": -3.63, "r²SCAN+rVV10": -4.39, "optB88-vdW": -3.57, "RPBE": 0.45, "range": "4.84 eV, 161% of their mean size (0.82 eV without RPBE)", "signs": "differ, but only by RPBE's"}, "clean": {"rev-vdW-DF2": -4.72, "r²SCAN+rVV10": -5.53, "optB88-vdW": -4.61, "RPBE": -0.78}}, "rise_from_the_clean_face_eV": {"rev-vdW-DF2": 1.09, "r²SCAN+rVV10": 1.14, "optB88-vdW": 1.05, "RPBE": 1.24, "range": "0.19 eV, 17% of their mean size (0.09 eV without RPBE)", "signs": "agree"}, "entrance": "PET-MAD pressed the molecule through the layer onto the slab and lifted it off in several ways, and DFT relaxed only the highest point of the lowest one or two, with the height of its centre held and springs that keep its bonds from stretching far, which can raise it. A point whose layer then moved by over 0.8 Å is passed over, so the easiest way in may be lower. It lay 2.4 Å from the slab, and at -0.68 eV against the free molecule in rev-vdW-DF2. So no clear barrier over the gas was seen, but the potential may hide one further in.", "in_rev-vdW-DF2": {"bonded": "Ru to 2 Ru; N to 1 Ru (×3); N to 2 Ru; C to 1 Ru", "bonded_on_the_clean_face": "Ru to 2 Ru; N to 1 Ru (×3); H to 1 Ru; N to 2 Ru; C to 1 Ru", "bonds_to_the_slab_Å": {"Ru1–Ru(s)": [2.78, 2.81], "N6–Ru(s)": [2.17], "N12–Ru(s)": [2.21], "N21–Ru(s)": [2.18, 2.31], "N27–Ru(s)": [2.13], "C34–Ru(s)": [2.04]}, "own_bonds_Å": {"C2–N6": 1.47, "N6–C7": 1.31, "C7–C8": 1.51, "Ru1–N12": 2.2, "C7–N12": 1.4, "N12–C13": 1.48, "C17–N21": 1.47, "Ru1–C22": 2.16, "N21–C22": 1.41, "C22–C23": 1.51, "Ru1–N27": 2.17, "C22–N27": 1.38, "N27–C28": 1.47, "Ru1–C32": 1.86, "C32–O33": 1.17, "Ru1–C34": 2.0, "C34–O35": 1.2}, "bader_charge_e": -0.77, "bader_charges_e": {"Ru1": 0.73, "C2": 0.31, "N6": -1.09, "C7": 0.94, "C8": 0.01, "N12": -1.01, "C13": 0.3, "C17": 0.32, "N21": -0.99, "C22": 0.69, "C23": 0.03, "N27": -1.02, "C28": 0.31, "C32": 0.84, "O33": -1.14, "C34": 0.69, "O35": -1.12}, "work_function_eV": {"the_layer_alone": 5.28, "with_it": 4.15}, "wavenumbers_cm-1": "55 62 77 91 99 104 117 120 140 143 156 164 167 205 214 217 227 236 245 258 263 285 308 318 339 349 357 384 401 410 416 419 432 462 465 473 496 501 516 529 538 548 555 584 595 756 783 926 939 992 1002 1006 1010 1061 1072 1082 1083 1088 1090 1092 1096 1119 1120 1248 1263 1326 1350 1357 1359 1369 1390 1391 1393 1404 1414 1415 1423 1426 1429 1437 1446 1452 1458 1466 1516 1665 1906 2822 2903 2908 2922 2924 2937 2954 2967 2985 2992 2992 2998 3002 3015 3029 3047 3082 3099", "to_the_nearest_spectators_Å": ["H18–H(l) 2.12", "H14–H(l) 2.21", "N6–H(l) 2.23"], "structure_Å": "Ru1 0.00 0.00 2.41; C2 -3.76 2.46 2.95; H3 -4.60 2.05 2.36; H4 -3.76 1.95 3.93; H5 -3.97 3.53 3.10; N6 -2.51 2.25 2.22; C7 -1.38 2.44 2.86; C8 -1.35 3.04 4.24; H9 -0.72 2.46 4.93; H10 -0.93 4.05 4.18; H11 -2.35 3.13 4.68; N12 -0.15 2.19 2.23; C13 1.00 2.82 2.91; H14 1.92 2.47 2.43; H15 1.06 2.55 3.98; H16 0.97 3.92 2.81; C17 -3.31 -0.69 2.60; H18 -3.87 0.05 2.00; H19 -2.95 -0.14 3.48; H20 -4.02 -1.48 2.89; N21 -2.18 -1.23 1.83; C22 -1.21 -1.77 2.69; C23 -1.65 -2.43 3.97; H24 -2.17 -3.37 3.70; H25 -0.80 -2.69 4.61; H26 -2.34 -1.82 4.55; N27 -0.02 -2.14 2.08; C28 0.93 -2.93 2.87; H29 1.06 -2.53 3.89; H30 1.91 -2.89 2.38; H31 0.62 -3.98 2.91; C32 0.30 0.06 4.24; O33 0.53 0.08 5.39; C34 1.95 -0.10 1.98; O35 2.96 -0.24 2.61; Ru(s) -1.42 -0.06 -0.01; Ru(s) 1.40 0.01 0.01; Ru(s) -2.71 2.33 0.05; Ru(s) -0.03 2.36 0.03; Ru(s) -2.69 -2.31 0.00; Ru(s) 0.01 -2.34 -0.04; H(l) -5.54 -0.81 1.01; H(l) 2.69 3.95 0.98; H(l) -2.74 4.06 0.94"}, "run_times": ["a search for a fragment's layers with the learned potential PET-MAD (138 atoms): 2,236 s on 16 vCPUs (AMD EPYC).", "anneals by molecular dynamics, and relaxations with a learned potential, and not DFT (116 atoms): 110 s on one shared H100.", "relaxations with a learned potential, and not DFT, 2 runs (116 to 151 atoms): 1 to 2 s each on one shared H100.", "rev-vdW-DF2 relaxation of a slab in our DFT code, 12 runs (116 to 151 atoms): 65 to 2,460 s each on 16 vCPUs (AMD EPYC, Intel Xeon).", "rev-vdW-DF2 single point on a slab in our DFT code, with a search for lower electronic states, 4 runs (116 to 151 atoms): 39 to 1,928 s each on 16 vCPUs (AMD EPYC, Intel Xeon).", "a search for a fragment's poses with the learned potential PET-MAD (135 atoms): 962 s on 16 vCPUs (AMD EPYC).", "a search for a fragment's poses among spectators with the learned potential PET-MAD (151 atoms): 1,421 s on 16 vCPUs (AMD EPYC).", "a search for spectators' places around a held fragment with the learned potential PET-MAD (151 atoms): 159 s on 16 vCPUs (Intel Xeon).", "r²SCAN+rVV10 single point on a slab in our DFT code, with a search for lower electronic states, 3 runs (116 to 151 atoms): 326 to 744 s each on 16 vCPUs (AMD EPYC, Intel Xeon).", "optB88-vdW single point on a slab in our DFT code, with a search for lower electronic states, 3 runs (116 to 151 atoms): 128 to 159 s each on 16 vCPUs (AMD EPYC).", "RPBE single point on a slab in our DFT code, with a search for lower electronic states, 3 runs (116 to 151 atoms): 71 to 342 s each on 16 vCPUs (AMD EPYC, Intel Xeon).", "rev-vdW-DF2 force constants of an adsorbate by finite differences in our DFT code, 6 runs (151 atoms): 1,526 to 5,762 s each on 16 vCPUs (AMD EPYC, Intel Xeon).", "rev-vdW-DF2 relaxation with a molecule's height held in our DFT code, with the learned potential PET-MAD choosing the steps, 2 runs (151 atoms): 1,167 to 2,521 s each on 16 vCPUs (Intel Xeon).", "a run of our DFT code that needed more memory (151 atoms): 479 s on 16 vCPUs (Intel Xeon).", "rev-vdW-DF2 single point on a slab in our DFT code, with a search for lower electronic states (151 atoms): 3,181 s on 32 vCPUs (Intel Xeon)."]}